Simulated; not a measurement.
{"formula": "Y3Al5O12", "space_group": "Ia-3d", "property": "point defect", "of": {"defect": "Ta on Al's site", "site": ["Al", "16a", 0, 0, 0]}, "method": {"name": "r²SCAN supercell at one k-point, searched from several starting structures in PBEsol, relaxed in VASP, given its energies by single points in our DFT code, corrected for its size, and set against HSE06's band edges, with VASP's changes of energy in a larger supercell of 160 atoms", "program": "VASP 6.6.1 for the supercells' structures, with our DFT code for their energies, our DFT code for the band edges and the permittivity, and pydefect 0.10.1 for the correction", "known_error": "Twenty-nine levels of Ti to Cu, nearly all in tetrahedral semiconductors, were 0.2 eV from measured ones on average, but both in gaps of over 3.5 eV were 0.8 too high; formation energies were 0.5 eV off for Schottky and Frenkel pairs, nearly all in halides, and a like calculation of neutral oxygen vacancies was 0.8 eV off; those tests had no larger supercell and no 4d or 5d guest. All those tests but the oxygen vacancies' had VASP's energies for the supercells, and not our DFT code's. The cells weren't relaxed again in our DFT code, which would usually change the energies only slightly. A capture's relaxation and emission peak are more sensitive to that."}, "notes": ["Each charge's spin was chosen at a k-point that splits degenerate levels, and in PBEsol unless another came close there, so a higher one may be the true one. Only the nearest neighbours are listed, so longer bonds may be left out. An element's sites are numbered in the order in which the structure lists them. HSE06 often makes so wide a gap too narrow, by a few tenths of an eV or, in the widest, by over 2 eV, so levels may lie further from one edge or both than is given, and one just inside the true gap may be missed. The edges' error also passes into the formation energies of charged states, and of those with a shallow or localised carrier.", "Spin–orbit coupling is left out, though it is strong in the 5d shell of Ta, so any level or spin that involves that shell is less sure.", "The remaining notes are on the crystal's structure and ground state.", "The gap in r²SCAN is typically 20 to 30% too narrow, by our tests."], "caution": "Some of these results are doubtful; see the notes after them.", "values": {"host_band_gap_eV": 6.25, "stable_charges": [2, 1, 0, -1], "transition_levels": [{"charges": "+2/+1", "above_valence_band_eV": 4.76, "below_conduction_band_eV": 1.5}, {"charges": "+1/0", "above_valence_band_eV": 5.49, "below_conduction_band_eV": 0.76}, {"charges": "0/-1", "above_valence_band_eV": 5.74, "below_conduction_band_eV": 0.51}], "formation_energy_with_fermi_level_at_valence_band_top_eV": {"+2": -7.42, "+1": -2.66, "0": 2.83, "-1": 8.57, "-2": 14.9}, "formation_energy_with_fermi_level_in_mid_gap_eV": -1.17, "growth_for_these_energies": {"favours_the_defect": "most", "chemical_potentials_from_elements_at_0_K_eV": {"Ta": 0.0, "Al": -1.48}, "in_equilibrium_with": ["elemental Ta", "solid YTaO₄ from the Materials Project"]}, "unpaired_electrons": {"+2": 0, "+1": 1, "0": null, "-1": 1}, "capture_of_a_carrier": {"charge_before": 1, "captures": "hole", "zero_phonon_line_eV": 4.76, "relaxation_energy_eV": null, "mean_phonon_energy_meV": null, "huang_rhys_factor": null, "classical_barrier_to_nonradiative_capture_eV": null, "emission_peak_if_radiative_eV": null, "emission_width_at_300_K_eV": null}}, "structure": {"cell": {"a": 12.01}, "sites": [["Y", "24c", 0.125, 0, 0.25], ["Al", "16a", 0, 0, 0], ["Al", "24d", 0.375, 0, 0.25], ["O", "96h", 0.0307, 0.0504, 0.6489]], "relaxed_in": "r²SCAN", "starting_structure": "a measured one from the Crystallography Open Database"}, "ground_state": {"method": "r²SCAN", "program": "our DFT code", "energy_above_hull_meV_per_atom": 0, "magnetic_order": "none"}, "notes_on_the_results": {"notes": ["Charges from +2 to −2 were calculated, in a supercell of 80 atoms whose images lie 10.4 Å apart. There, at one mean-value k-point, away from Γ, VASP relaxed 41 defect structures with PBEsol, and then, with r²SCAN, the best at each charge that the defect held. A relaxation stops, often at its first step in the second functional, once it is predicted to gain under 4 meV more in the first or 8 meV in the second, and that gain is counted. One that runs out of steps may have up to 50 meV left. The size correction (after Kumagai and Oba) uses a static permittivity of 11.1. Each of two sites of Al had its own search through the charges. The numbers here are for the site Al1, on which the defect costs least in r²SCAN, to within 0.05 eV, at a charge of 0.", "Aligned by the mean electrostatic potential, HSE06's valence-band top lies 0.84 eV below r²SCAN's, and its conduction-band bottom 0.31 eV above r²SCAN's, whose gap is 5.11 eV with the supercell's settings. Unless it is said below, a deep level stays put while those edges move, so its depth changes by that edge's shift.", "The formation energies and levels are from single points in our DFT code with r²SCAN, at the same k-point, on the structures that VASP relaxed: the perfect cell's and the defect's at charges of +2, +1, 0, −1 and −2. The elements' energies are our DFT code's too, as the chemical potentials are. The structures, the spins, the orbitals that decide which states count, the changes in the larger supercell and the relaxation that follows a capture are VASP's. So are r²SCAN's own gap and band edges above, and the energy by which the perfect crystal traps a carrier, which therefore compares only roughly with the energies here. Any other structure's energy is VASP's, plus the two codes' difference at the nearest of those charges.", "With r²SCAN, VASP also relaxed the states that are stable or nearly so in a larger supercell, of 160 atoms whose images lie 12.0 Å apart, and corrected them likewise. That changed their energies by −0.01 eV at +2, −0.01 eV at +1, −0.03 eV at 0, −0.04 eV at −1 and −0.05 eV at −2. The results include those changes, while the structures, the relaxation that follows a capture and any other state's energy are the first cell's. Counting from the valence-band top, the first cell alone gave (+2/+1) at 4.76 eV; (+1/0) at 5.51 eV; (0/−1) at 5.75 eV.", "At a charge of +2, it has 6 O at 1.97 Å, where Al had 6 O at 1.92 Å. At a charge of +1, with one unpaired electron and 83% of the atoms' spin on one Ta, it has 6 O at 1.99 to 2.07 Å, where Al had 6 O at 1.92 Å. At a charge of 0, with two unpaired electrons and 66% of the atoms' spin on one Ta, it has 6 O at 2.04 to 2.14 Å, where Al had 6 O at 1.92 Å. At a charge of −1, with one unpaired electron and 69% of the atoms' spin on one Ta, it has 6 O at 2.02 to 2.19 Å, where Al had 6 O at 1.92 Å, and lies 0.3 Å off the site.", "At a charge of +1 the defect can capture a hole from the valence-band top, which frees 4.76 eV. The energy that the atoms then give to phonons is too sensitive to the small forces that were left on the initial structure, so it isn't given, and nor is what follows from it. Any error in HSE06's gap passes into these energies. Transitions within Ta's own d or f shells weren't calculated. The hole is taken from its band's edge, though by this method it first traps itself in this crystal, by 0.69 eV, which would lower the zero-phonon line by as much.", "Where Ta has a partly filled d or f shell, its levels are less sure, since r²SCAN misplaces such a shell. The spin isn't settled, since in the first supercell, with no unpaired electrons the charge of 0 lies only about 0.06 eV higher than with two.", "The levels on the other site are only for information, and are from r²SCAN's energies in the first supercell, counted from HSE06's valence-band top. On Al2 it costs 1.33 eV more in mid-gap, and has (+2/+1) at 4.55 eV; (+1/0) at 5.28 eV; (0/−1) at 6.01 eV.", "O₂ is taken as no richer than at 1000 K and 1 bar, and all else is at 0 K. With the Fermi level less than 3.71 eV above the valence-band top its energy is below zero, so it would form until it had pushed the Fermi level back.", "The functionals r²SCAN, HSE06 and DD-RSH-CAM agree that this defect can turn positive (a donor level) or negative (an acceptor level), but not on its charges: in r²SCAN it is stable at a charge of +2, +1, 0 and −1; in HSE06 at +2, +1, 0, −1 and −2; in DD-RSH-CAM at +2, +1, 0 and −2. A level counts here however deep it is, and needn't dope the crystal. Further charges may be stable in DD-RSH-CAM. Of the levels that can be compared, (+2/+1) differs most: r²SCAN, HSE06 and DD-RSH-CAM put it 76%, 72% and 68% of the way up their gaps, and differ by 8% of the gap. These results aren't independent: each hybrid starts from r²SCAN's structures and spins and tries no other charge, and r²SCAN takes HSE06's band edges. The programs differ too, since r²SCAN's energies are our DFT code's and a hybrid's are VASP's, which can account for part of any disagreement. In r²SCAN, the two programs put this defect's levels up to 0.04 eV apart, or 0.7% of the gap."]}, "run_times": {"this_property": ["Our DFT code, r²SCAN single point (80 atoms, 3×3×3 k-mesh): 9 s on 16 vCPUs (AMD EPYC).", "Our DFT code, r²SCAN single point, 6 runs (80 atoms, 1 k-point): from 14 s to 97 s (spin-polarised, charged cell) on 4 vCPUs (Intel Xeon), summing to 3.7 min.", "Our DFT code, HSE06 single point with band energies (80 atoms, 2×2×2 k-mesh, bands at 1 k-point): 2.5 min on 32 vCPUs (AMD EPYC).", "Our DFT code, r²SCAN single point with band energies (80 atoms, 3×3×3 k-mesh, bands at 4 k-points): 14 s on 16 vCPUs (AMD EPYC).", "Our DFT code, r²SCAN DFPT Γ-point phonons, permittivity and Born charges with their ground state (80 atoms, 3×3×3 k-mesh, further k-points of its own for the field's response): 4.8 min on 16 vCPUs (AMD EPYC).", "pydefect, finite-size charge corrections, 44 runs: 1 to 3 s each on 4 vCPUs (AMD EPYC), summing to 95 s.", "Its runs, timed or not, include those on the perfect crystal, and any on an element, but not those behind its hull of competing phases."]}}